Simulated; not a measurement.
{"formula": "AgFeF4", "space_group": "Cmcm", "property": "relaxed structure and formation energy", "method": {"name": "r²SCAN+U (U = 2.5 eV on Fe)", "program": "dft", "known_error": "On oxides and halides with a U in our tests, it missed measured formation enthalpies by 0.03 eV per atom and volumes by 1% on average. Its competing phases and elements may have used any of our builds. Put on one zero, their energies agreed within 0.13 meV per atom in nine of ten, but about one magnetic run in fifty ended in another state."}, "notes": ["The hull is built from a list of measured and predicted phases of these elements, in the same method. Most of those were relaxed by a learned potential and then loosely by DFT, which in a few left the potential's cell as it was.", "The energies of the metals with a U, and of O₂, F₂ and Cl₂, each have a shift that is fitted to measured formation enthalpies.", "In our tests on fluorides of Cr and Co, the method favoured the metal's higher valence by about 0.2 eV per metal atom, which bears on the energy above the hull.", "A label such as F1 counts that element's sites, in the structure's order.", "The formation energy is relative to fcc Ag, Fe's fitted energy and F₂'s fitted energy.", "Its gap is called direct or indirect in the zone of the magnetic cell, which is twice as large as the crystal's primitive cell and folds its bands.", "In our tests on five chlorides and bromides, the gap in r²SCAN with a U was up to 1.5 eV too narrow. We have tested no fluoride, whose gap may be several eV too narrow.", "r²SCAN+U can choose the wrong magnetic order, or give one to a crystal that really has none."], "caution": "Some of these results are doubtful; see the notes after them.", "values": {"formation_energy_eV_per_atom": -2.156, "energy_above_hull_meV_per_atom": 11, "band_gap_eV": 1.92, "gap_is_direct": true, "least_direct_gap_eV": 1.92, "density_g_per_cm3": 4.83, "volume_Å3_per_atom": 13.75, "magnetic_order": "antiferromagnetic", "kind_of_order_is_decided_in_this_method": true, "net_moment_μB_per_formula_unit": 0.0, "dimensions_of_bonding": 3, "is_polar": false, "nearest_neighbours_Å": {"Fe–F": 1.9, "Ag–F": 2.49}, "neighbours": {"Ag": "7 F (4 at 2.49, 1 at 2.58 and 2 at 2.69 Å) [2 more F at 3.14 Å]", "Fe": "6 F (2 at 1.90, 2 at 1.94 and 2 at 1.96 Å) [FeF₆ octahedron]", "F1": "2 Fe at 1.94 Å (180° apart)", "F2": "2 Fe at 1.96 Å (147° apart) and 1 Ag at 2.58 Å", "F3": "1 Fe at 1.90 Å and 3 Ag (2 at 2.49 and 1 at 2.69 Å)"}, "shortest_distances_of_other_pairs_Å": {"Ag–Fe": 3.65, "Fe–Fe": 3.76, "Ag–Ag": 3.89}, "lowest_mixture_of_other_formulas": [{"formula": "Ag2FeF5", "space_group": "Immm", "share_of_atoms": 0.667, "formation_energy_eV_per_atom": -1.932, "structure_is_by_analogy": true}, {"formula": "FeF3", "space_group": "R-3c", "share_of_atoms": 0.333, "formation_energy_eV_per_atom": -2.638, "structure_is_from": "the Materials Project"}], "energy_above_that_mixture_meV_per_atom": 11}, "structure": {"cell": {"a": 3.886, "b": 11.3, "c": 7.513}, "sites": [["Ag", "4c", 0, 0.2771, 0.25], ["Fe", "4a", 0, 0, 0], ["F", "4b", 0, 0.5, 0], ["F", "4c", 0, 0.0492, 0.25], ["F", "8f", 0, 0.1624, 0.5636]], "relaxed_in": "r²SCAN+U (U = 2.5 eV on Fe)", "before_relaxation": {"source": "a calculated one, made by putting other elements into a structure from the Materials Project or the Crystallography Open Database and relaxing it with the learned potential PET-OMat", "space_group": "Cmcm", "cell": {"a": 3.929, "b": 11.816, "c": 7.597}, "sites": [["Ag", "4c", 0, 0.275, 0.25], ["Fe", "4a", 0, 0, 0], ["F", "4b", 0, 0.5, 0], ["F", "4c", 0, 0.0497, 0.25], ["F", "8f", 0, 0.1572, 0.5633]]}}, "notes_on_the_results": {"notes": ["A learned potential took the relaxation's first steps, and DFT finished it. Its relaxation looked for no distortion of lower symmetry, except any that an order of spins or orbitals brings. A separate calculation of its harmonic phonons, in the same method, gave an imaginary mode. That may mean that the crystal would distort at 0 K, but in a metal or a magnet it can also be only an error of that calculation. These values are for the structure as given.", "Through its 7 F, Ag shares edges with 6 Ag and 2 Fe, and corners with 4 Fe. Through its 6 F, Fe shares edges with 2 Ag, and corners with 4 Ag and 4 Fe (Fe–F–Fe 147 to 180°).", "Another structure of this formula, one from OQMD in space group Pmna, lies 17 meV per atom above the crystal.", "Occupations of the d shells' natural orbitals, out of 1 for each spin, with U = 2.5 eV on Fe: Fe, majority 0.99 × 5 and minority 0.23, 0.18, 0.09 × 2, 0.07."]}, "run_times": {"relaxation_and_ground_state": ["r²SCAN+U single point, 11 runs (spin-polarised): from 9 s (12 atoms, 48 k-points, light settings) to 27 s (24 atoms, 24 k-points, light settings) on 4 vCPUs (AMD EPYC), summing to 3.1 min.", "r²SCAN+U relaxation (12 atoms, 48 k-points, spin-polarised, 7 steps): 21 s on 4 vCPUs (AMD EPYC).", "r²SCAN+U relaxation, 3 runs (spin-polarised): from 12 s (12 atoms, 240 k-points, 2 steps) to 21 s (24 atoms, 120 k-points, 2 steps) on 16 vCPUs (AMD EPYC), summing to 47 s.", "r²SCAN+U single point (12 atoms, 48 k-points, light settings): 37 s on 4 vCPUs (AMD EPYC).", "r²SCAN+U single point with band energies, 2 runs (24 atoms, 120 k-points, spin-polarised): 22 s (bands at 22 k-points) and 39 s (bands at 75 k-points) on 16 vCPUs (AMD EPYC).", "Together these used 45 vCPU-minutes."]}}